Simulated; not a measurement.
{"formula": "FeSiO3", "space_group": "Pbca", "property": "Bader charges", "method": {"name": "r²SCAN+U (U = 2.5 eV on Fe), with Bader's analysis of the density", "program": "our DFT code", "known_error": "In our tests on over 100 crystals, our DFT code's and VASP's mean charges of an element differed by 0.01 e in the median, and by about 0.3 e at most, in perchlorates, where our DFT code's match a calculation with all the electrons."}, "notes": ["Sites are numbered by element in the order of the structure's list, and are given only where an element's atoms differ by 0.05 e or more.", "A Bader charge is not an oxidation state: in a salt it's usually smaller, and in an alloy it also counts how the atoms share the space.", "Our own script averages the atoms' charges, and gives any maximum of the density on a bond between two like atoms of a non-metal or metalloid to those atoms.", "The remaining notes are on the crystal's structure and ground state.", "The measured crystal that matches it was made under high pressure, and may be only metastable at normal pressure.", "In our tests on oxides, the gap in r²SCAN with a U missed measured ones by 0.5 eV on average, and was about as often too wide as too narrow.", "r²SCAN+U can choose the wrong magnetic order, or give one to a crystal that really has none."], "structure": {"cell": {"a": 5.258, "b": 18.475, "c": 9.092}, "sites": [["Fe", "8c", 0.1261, 0.1246, 0.1551], ["Fe", "8c", 0.1297, 0.1226, 0.5126], ["Si", "8c", 0.049, 0.7265, 0.6609], ["Si", "8c", 0.2151, 0.0262, 0.8337], ["O", "8c", 0.0381, 0.6863, 0.1587], ["O", "8c", 0.0562, 0.6863, 0.504], ["O", "8c", 0.0803, 0.552, 0.7039], ["O", "8c", 0.183, 0.1969, 0.7349], ["O", "8c", 0.1918, 0.5662, 0.9807], ["O", "8c", 0.2174, 0.5617, 0.3348]], "relaxed_in": "r²SCAN+U (U = 2.5 eV on Fe)", "starting_structure": "a measured one from the Crystallography Open Database"}, "values": {"mean_charges_e": {"Fe": 1.51, "Si": 3.32, "O": -1.61}, "charges_of_unlike_sites_e": {"O1": -1.58, "O2": -1.57, "O3": -1.69, "O4": -1.69, "O5": -1.57, "O6": -1.58}, "mean_basin_volumes_Å3": {"Fe": 10.0, "Si": 2.8, "O": 14.1}}, "ground_state": {"method": "r²SCAN+U", "program": "our DFT code", "energy_above_hull_meV_per_atom": 0, "magnetic_order": "antiferromagnetic"}, "run_times": {"this_property": ["Our DFT code, r²SCAN+U single point with Bader charges (80 atoms, 40 k-points, spin-polarised): 11 min on 16 vCPUs (AMD EPYC)."]}}